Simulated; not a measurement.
{"formula": "Na2SrGeS4", "space_group": "R3c", "property": "elastic stiffness", "method": {"name": "r²SCAN, from the stresses under strains of about 1% with the atoms relaxed, at 0 K", "program": "dft", "known_error": "In our tests of r²SCAN on semiconductors and insulators without moments, the bulk modulus was typically 6% from the measured one (167 crystals), and the shear modulus 4%, mostly too high (57)."}, "notes": ["The constants are the independent ones, in Voigt's notation, with x along a and y in the plane of a and b.", "The first three moduli are a polycrystal's, as Hill's means of Reuss's and Voigt's bounds, and they give the sound speeds and the Debye temperature. The hydrostatic bulk modulus is a single crystal's, in the limit of zero pressure. The minimum conductivity is Cahill's estimate of what vibrations alone would carry in the same solid fully disordered, at high temperature, and isn't the crystal's.", "An elastically stable crystal can still have unstable vibrations.", "The remaining notes are on the crystal's structure and ground state.", "The gap in r²SCAN is typically 20 to 30% too narrow, by our tests."], "structure": {"cell": {"a": 23.673, "c": 6.948}, "sites": [["Na", "18b", 0.0064, 0.4648, 0], ["Na", "18b", 0.0673, 0.358, 0.8134], ["Sr", "18b", 0.145, 0.0103, 0.2739], ["Ge", "18b", -0.0003, 0.191, 0.7778], ["S", "18b", 0.002, 0.2532, 0.5322], ["S", "18b", 0.0082, 0.1064, 0.6821], ["S", "18b", 0.0741, 0.2534, 0.9915], ["S", "18b", 0.1852, 0.4258, 0.6112]], "relaxed_in": "r²SCAN", "starting_structure": "a measured one from the Crystallography Open Database"}, "values": {"bulk_modulus_GPa": 32.4, "shear_modulus_GPa": 18.2, "young_modulus_GPa": 46.0, "poisson_ratio": 0.26, "elastically_stable": true, "elastic_constants_GPa": {"C11": 53.6, "C12": 19.1, "C13": 19.9, "C33": 68.7, "C44": 18.2, "C14": -2.8}, "density_g_per_cm3": 2.96, "hydrostatic_bulk_modulus_GPa": 32.1, "bulk_modulus_bounds_GPa": [32.1, 32.6], "shear_modulus_bounds_GPa": [17.9, 18.5], "universal_anisotropy_index": 0.18, "bulk_over_shear_modulus": 1.78, "young_moduli_along_x_y_z_GPa": [43.4, 43.4, 57.8], "linear_compressibilities_along_x_y_z_per_TPa": [11.6, 11.6, 7.83], "longitudinal_sound_speed_km_per_s": 4.37, "transverse_sound_speed_km_per_s": 2.48, "mean_sound_speed_km_per_s": 2.76, "debye_temperature_K": 287, "minimum_lattice_thermal_conductivity_W_per_m_K": 0.63}, "measured": ["Measured: density 2.998 g/cm³ (trigonal, calculated from X-ray cell)."], "ground_state": {"method": "r²SCAN", "program": "dft", "energy_above_hull_meV_per_atom": 0, "magnetic_order": "none"}, "run_times": {"this_property": ["r²SCAN relaxation in a fixed cell for the elastic constants, 5 runs (48 atoms, 20 k-points): from 20 s (3 steps) to 1.9 min (5 steps) on 16 vCPUs, summing to 5.5 min."]}}